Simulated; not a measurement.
{"formula": "CaNi2As2", "space_group": "I4/mmm", "property": "optical response and colour of a metal", "method": {"name": "r²SCAN", "program": "dft", "known_error": "In our tests on 21 metals, its reflectance near 633 nm missed the measured one by 4 percentage points in the median, but by 19 to 28 in copper, TiN and AuAl₂, and in an earlier test by 38 in VN."}, "notes": ["The spectrum is that of independent particles, without local fields or spin–orbit coupling. The free electrons' damping isn't calculated, but taken as 0.1 eV. The transitions between bands are smeared by 0.1 eV, and their lifetimes, which would smooth peaks and dips, are left out.", "A reflectance is a flat surface's at normal incidence, and the colour is that of its mirror reflection in daylight. They and ε are means over polarisations. The film is free-standing and has that mean ε, and the sunlight is AM1.5G. The sphere is far smaller than the wavelength, and a value for a range is a mean over photon energy. The dip is the lowest clear local minimum from 390 to 750 nm, and its place is only rough.", "The lowest plasmon is taken as the first energy at which ε₁ rises through zero with an ε₂ under 2, or under 5 if that zero is sharp. The strongest peak of energy loss can lie far higher."], "values": {"unscreened_plasma_energy_of_free_electrons_eV": 4.79, "least_unscreened_plasma_energy_over_polarisations_eV": 4.31, "polarisation_of_plasmon_and_onset": "along c", "lowest_plasmon_eV": 2.8, "interband_onset_eV": null, "width_of_clear_window_above_plasmon_eV": 0.0, "reflectance_percent": {"450 nm": 36, "550 nm": 52, "633 nm": 50, "650 nm": 49}, "permittivity_at_633_nm": {"ε1": 0.69, "ε2": 15}, "dip_in_reflectance": {"wavelength_nm": 430, "reflectance_percent": 29}, "interband_ε2": {"0.5 eV": 36, "0.75 eV": 19, "1 eV": 12, "1.25 eV": 19, "1.5 eV": 14, "2 eV": 15, "3 eV": 6.9, "5 eV": 6.9}, "colour_CIELAB": {"L*": 77, "a*": -8, "b*": 14, "C*": 16}, "sunlight_absorbed_by_an_opaque_piece_percent": 46, "daylight_through_a_10_nm_film_percent": 34, "width_of_hyperbolic_range_eV": 0.0, "absorption_of_a_small_sphere_in_water_um2_per_um3": {"400 to 700 nm": 24, "700 to 1350 nm": 8.2}, "mean_interband_ε2_from_800_to_2500_nm": 18}, "measured": ["Measured: plasma energy 4.34 eV (single crystal, in the basal plane, 300 K, ab-plane reflectance)."], "structure": {"cell": {"a": 4.055, "c": 9.935}, "sites": [["Ca", "2a", 0, 0, 0], ["Ni", "4d", 0, 0.5, 0.25], ["As", "4e", 0, 0, 0.3678]], "relaxed_in": "r²SCAN", "starting_structure": "a calculated one from the Alexandria database"}, "ground_state": {"method": "r²SCAN", "program": "dft", "energy_above_hull_meV_per_atom": 0, "magnetic_order": "none"}, "notes_on_the_results": {"notes": ["The free electrons' plasma energy is 4.79 eV (4.3 across c and 5.6 along c). The plasmon is given for light polarised along c, where the crystal conducts best. With the transitions between bands, the lowest plasmon lies at 2.80 eV, where that polarisation's ε₁ rises through zero and ε₂, with the free electrons' part, is 2.7. With such a loss a zero counts only if its width is under a fifth of its energy, and this one's width is 0.29 eV, which depends on the assumed damping. By axis, the lowest plasmons are: none under 8 eV (a zero at 1.14 eV is too damped) across c and 2.80 eV along c.", "Up to 8 eV, the mean ε₂ of the transitions between bands has local peaks of 20 at 1.3 eV, 15 at 2.0 eV, 9.2 at 3.5 eV and 8.2 at 7.0 eV. For light polarised along c, the ε₂ of the transitions between bands is already over 1 at 0.3 eV, the lowest energy that is looked at, so no onset is given. It is over 1 at the plasmon, so no clear window, in which it would stay under 1, opens there.", "At 633 nm, by axis, ε is 3.6 + 16i across c and −5.2 + 13i along c. Depending on the polarisation, it reflects 47% across c and 56% along c, a contrast of 9 points.", "Between 0.5 and 5 eV, a small sphere of it in water absorbs with its most prominent peak at 2.66 eV, where its cross-section for each volume is 44 μm² per μm³ and ε is −2.7 + 3.3i for the polarisation that absorbs most. The sphere's plasmon needs ε₁ near −3.5 and a small ε₂.", "From 5.91 eV to 7.27 eV, ε₁ is negative for one polarisation and positive for another, and that is the widest of several such stretches. But to count as hyperbolic it has to be larger in size than ε₂ in both, and no such range is 0.05 eV wide. Within that stretch it comes nearest at 6.96 eV, where ε is 2.1 + 8.0i across c and −2.3 + 8.3i along c.", "The remaining notes are on the crystal's structure and ground state.", "The crystal's relaxation began in space group C2/m with 5 atoms in the primitive cell, and ended within 0.03 Å of the higher symmetry of space group I4/mmm."]}, "run_times": {"this_property": ["r²SCAN single point with independent-particle optics (5 atoms, 768 k-points, 192-point k-mesh for the optics, 80 bands, k·p interpolation between the k-points): 83 s on 4 vCPUs (AMD EPYC)."]}}